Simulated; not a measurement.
{"formula": "YZrPb", "space_group": "P4/nmm", "property": "electric field gradients and quadrupole couplings", "method": {"name": "r²SCAN", "program": "dft", "known_error": "In our tests on 74 crystals, none a known magnet or with a U, 83 quadrupole couplings lay typically 10% from the measured ones, but small ones can be far off, and in four salts with nearly degenerate d orbitals Fe's Mössbauer splittings were mostly 1.6 to 3 times too large."}, "notes": ["The gradients are for atoms at rest. Vzz is the tensor's principal value of largest size. A coupling is the size of eQVzz/h, for the isotope's tabulated quadrupole moment Q (Stone, IAEA, INDC(NDS)-0833, 2021).", "Spin–orbit coupling is left out, which can move the gradients at and beside Pb. In our tests it moved some heavy elements' by next to nothing, and Bi's in Bi₂Se₃ by over half.", "We haven't compared a gradient at Pb with measurement, so the known error doesn't cover it.", "The gradients are those of the magnetic state, whose order, uneven filling of the orbitals or slight distortion can give a site a gradient or an asymmetry that the structure's symmetry forbids. Where it makes a site's atoms differ, the largest is given. An NQR line leaves out the hyperfine field of that order, which would split it."], "caution": "Some of these results are doubtful; see the notes after them.", "values": {"sites": {"Y": {"Vzz_1e21_V_per_m2": -3.82, "asymmetry": 0.02}, "Zr": {"Vzz_1e21_V_per_m2": 0.61, "asymmetry": 0.12, "Vzz_axis": "along c", "isotope": "91Zr", "quadrupole_coupling_size_MHz": 2.61, "highest_NQR_line_MHz": 0.782}, "Pb": {"Vzz_1e21_V_per_m2": 1.11, "asymmetry": 0.51}}}, "structure": {"origin_choice": 2, "cell": {"a": 4.404, "c": 8.327}, "sites": [["Y", "2c", 0.25, 0.25, 0.3372], ["Zr", "2a", 0.75, 0.25, 0], ["Pb", "2c", 0.25, 0.25, 0.7281]], "relaxed_in": "r²SCAN", "starting_structure": "a calculated one from the Open Quantum Materials Database"}, "ground_state": {"method": "r²SCAN", "program": "dft", "energy_above_hull_meV_per_atom": 0, "magnetic_order": "antiferromagnetic", "kind_of_order_is_decided_in_this_method": false}, "notes_on_the_results": {"notes": ["At Zr, a coarser mesh of k-points changes the gradient by 6%.", "At Y and Pb, a coarser mesh of k-points may change the gradient by up to a quarter, or by 0.04 × 10²¹ V/m² where it is small.", "The remaining notes are on the crystal's structure and ground state.", "The magnetic order is undecided, since the lowest states are too close to rank with confidence. Only some starts reach its moments, and DFT often gives such a metal moments that the real one lacks, so this one's may not be real.", "In its magnetic order, a distortion strains the crystal by up to 0.3%, which is averaged out in the structure that is given."]}, "run_times": {"this_property": ["r²SCAN single point with electric field gradients, 2 runs (12 atoms, spin-polarised): 30 s (288 k-points) and 43 s (576 k-points) on 16 vCPUs (AMD EPYC)."]}}